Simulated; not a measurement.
{"formula": "MoN", "space_group": "P6_3mc", "property": "the elastic constants, and the bulk, shear and Young's moduli", "method": {"name": "small strains, starting from the crystal as relaxed in revTPSS", "program": "VASP 6.6.1", "run_in": "revTPSS", "as_run": ["VASP strained the relaxed crystal, in revTPSS."], "in_general": "The cell is strained slightly along each independent direction, its atoms are relaxed, and the elastic constants are read from the stresses, in the ground state's own method and magnetic order. The moduli are Hill's means for a dense polycrystal at 0 K. They say how a perfect crystal gives at first, and nothing of when it yields or breaks. Our DFT code, VASP or ABINIT gives the forces and stresses, and our own scripts fit the constants to them. Outside our DFT code they also relax the atoms, and they correct VASP's stress for its cutoff."}, "notes": ["VASP strained the relaxed crystal, in revTPSS."], "structure": {"cell": {"a": 5.699, "c": 5.668}, "sites": [["Mo", "2a", 0, 0, 0], ["Mo", "6c", 0.49, 0.51, 0.0054], ["N", "2b", "1/3", "2/3", 0.7369], ["N", "6c", 0.1667, 0.8333, 0.2601]], "relaxed_in": "revTPSS", "starting_structure": "a measured one from the Crystallography Open Database"}, "values": {"bulk_modulus_in_GPa": 355, "shear_modulus_in_GPa": 226, "Young's_modulus_in_GPa": 560}, "notes_on_the_results": {"notes": ["Elastic constants in GPa (atoms relaxed under strains of about 2%, x along a and y in the plane of a and b): C₁₁ = 565, C₁₂ = 200, C₁₃ = 236, C₃₃ = 766, C₄₄ = 282.", "A polycrystal, by Hill's mean: bulk modulus 355 GPa, shear modulus 226 GPa, Young's modulus 560 GPa, Poisson's ratio 0.24."]}, "run_times": {"this_calculation": ["The learned potential PET-OMat, finite-difference Hessian to precondition DFT's relaxation, 4 runs (16 atoms): 12 to 15 s each on 4 vCPUs (AMD EPYC), summing to 55 s.", "VASP, revTPSS relaxation in a fixed cell for the elastic constants, 2 runs (16 atoms, 10×10×10 k-mesh, 5 steps): 13 to 18 min each on 16 vCPUs.", "VASP, revTPSS relaxation in a fixed cell for the elastic constants, 2 runs (16 atoms, 10×10×10 k-mesh): 77 min (9 steps) and 96 min (8 steps) on 32 vCPUs (AMD EPYC).", "Together these used 100 vCPU-hours."]}}